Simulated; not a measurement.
{"formula": "MnCrTiO6", "space_group": "P4_2nm", "property": "lattice thermal conductivity", "of": {"temperature_K": 300}, "method": {"name": "harmonic phonons by finite displacements in r²SCAN+U", "program": "Our DFT code for the forces and phonopy 4.13 for the interpolation, with our own scripts for the force constants and sums", "known_error": "In our tests of r²SCAN, 11 of 136 crystals with a measured structure had an imaginary mode, and in 7 crystals whose lowest mode was at 20i to 73i cm⁻¹, VASP's lay within 9 cm⁻¹ of it."}, "notes": ["The remaining notes are on the crystal's structure and ground state.", "In our tests on oxides, the gap in r²SCAN with a U missed measured ones by 0.5 eV on average, and was about as often too wide as too narrow.", "r²SCAN+U can choose the wrong magnetic order, or give one to a crystal that really has none."], "caution": "Some of these results are doubtful; see the notes after them.", "values": {"conductivity_W_per_m_K": null}, "structure": {"cell": {"a": 4.472, "c": 8.767}, "sites": [["Mn", "2a", 0, 0, 0], ["Cr", "2a", 0, 0, 0.3334], ["Ti", "2a", 0, 0, 0.6631], ["O", "4c", 0.1913, 0.1913, 0.1658], ["O", "4c", 0.1997, 0.1997, 0.8358], ["O", "4c", 0.2002, 0.2002, 0.4991]], "relaxed_in": "r²SCAN+U (U = 1.7 eV on Mn, 1 eV on Cr and 1.4 eV on Ti)", "starting_structure": "a calculated one from the Alexandria database"}, "ground_state": {"method": "r²SCAN+U", "program": "our DFT code", "energy_above_hull_meV_per_atom": 37, "magnetic_order": "ferromagnetic", "kind_of_order_is_decided_in_this_method": false}, "notes_on_the_results": {"notes": ["No conductivity was calculated, since the Boltzmann equation needs every phonon to be real.", "With so small a gap the electrons are smeared by 0.15 eV, as a metal's are, which can put some of them across it.", "There are imaginary modes at 3 of the 6 wavevectors that were calculated. The lowest calculated mode is 163i cm⁻¹ at Z. It has 54% of its kinetic energy on O and 30% on Ti, and moves the atoms mostly perpendicular to c. O moves furthest. So the crystal would distort at 0 K, unless zero-point motion prevents it. Heat can make such a structure stable, which harmonic phonons can't show.", "The remaining notes are on the crystal's structure and ground state.", "The magnetic order is undecided, since the lowest states are too close to rank with confidence.", "The gap depends on the order: in r²SCAN+U and on the same k-points, another state, with opposed spins and no net moment, has a gap that is 0.46 eV wider."]}, "run_times": {"this_property": ["Our DFT code, r²SCAN+U single point, 74 runs (spin-polarised): from 20 s (18 atoms, 288 k-points) to 2.8 min (36 atoms, 144 k-points) on 16 vCPUs (AMD EPYC), summing to 2.4 h.", "phonopy, phonon spectrum and thermal properties from given force constants (18 atoms): 2 s on 4 vCPUs (AMD EPYC).", "phonopy, phonon density of states from given force constants (18 atoms): 2 s on 4 vCPUs (AMD EPYC).", "Together these used 38 vCPU-hours."]}}